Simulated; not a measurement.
{"formula": "InTa2F11", "space_group": "Ibam", "property": "spin–orbit splittings at the band edges", "method": {"name": "r²SCAN with spin–orbit coupling", "program": "dft", "known_error": "In our tests on 11 semiconductors with no atom heavier than tellurium, r²SCAN's split-off energies were typically 5% under the measured ones (in Carrier and Wei, arXiv:cond-mat/0403409), while its gaps are usually too narrow, and its spin splittings have had only one test against measurement (Sakano et al., arXiv:1205.3005)."}, "notes": ["The bands, and so the gap, were made self-consistent with spin–orbit coupling, with no atom moved.", "The crystal has an inversion, which with time reversal keeps every level twofold, so no band's spins are split.", "Coordinates of k are in the reciprocal axes of the conventional cell.", "The remaining notes are on the crystal's structure and ground state.", "The gap of a halide in r²SCAN is typically 25 to 35% too narrow, by our tests.", "With spin–orbit coupling a gap in r²SCAN is usually too narrow, so it needn't be nearer the real one than the gap without."], "values": {"r²SCAN_gap_without_the_coupling_eV": 3.29, "r²SCAN_gap_with_the_coupling_eV": 3.16, "valence_top_at": "zone-boundary point k = (0, 0, 1)", "conduction_bottom_at": "Γ", "valence_spin_splitting_meV": 0, "valence_spin_splitting_coefficient_α_eV_Å": 0, "conduction_spin_splitting_meV": 0, "conduction_spin_splitting_coefficient_α_eV_Å": 0}, "structure": {"cell": {"a": 7.865, "b": 10.095, "c": 12.845}, "sites": [["In", "4a", 0, 0, 0.25], ["Ta", "8j", 0.1136, 0.3141, 0], ["F", "4d", 0.5, 0, 0], ["F", "8j", 0.1344, 0.7103, 0], ["F", "16k", 0.0989, 0.1807, 0.1034], ["F", "16k", 0.2366, 0.4034, 0.1051]], "relaxed_in": "r²SCAN", "starting_structure": "a calculated one from the Alexandria database"}, "ground_state": {"method": "r²SCAN", "program": "dft", "energy_above_hull_meV_per_atom": 45, "magnetic_order": "none"}, "notes_on_the_results": {"notes": ["Without the coupling, neither edge is a threefold level that lies clear of the other bands, so no split-off energy is given."]}, "run_times": {"this_property": ["r²SCAN+SOC single point with band energies (28 atoms, 3×3×3 k-mesh, with a search for the band edges over many further k-points): 23 s on 16 vCPUs (AMD EPYC)."]}}